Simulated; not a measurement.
{"formula": "PbCrO4", "space_group": "P2_1/c", "property": "relaxed structure and ground state", "method": {"name": "PBE", "program": "dft", "in_general": "The crystal is relaxed with density functional theory in a plane-wave PAW code, using PBE, a GGA functional, with spin. DFT starts from a learned potential's guess (PET-MAD or PET-OMat) where that lies near the starting structure, and from the starting structure too where the guess goes far. A few collinear magnetic orders are tried wherever a moment survives, and the relaxation keeps the starting symmetry unless such an order lowers it. All this is at 0 K, for perfectly ordered crystals, without zero-point energy, spin–orbit coupling, a Hubbard U or long-range dispersion forces.", "caveats": ["Spin–orbit coupling, which is left out, may narrow this gap. In our tests on 186 insulators with lead, pooled over methods from PBE and r²SCAN to hybrids and G₀W₀, it took 0.3 eV off the gap in the median, and up to 1.4."]}, "values": {"volume_Å3_per_atom": 15.61, "density_g_per_cm3": 5.73, "formation_energy_eV_per_atom": -1.691, "band_gap_eV": 1.93, "least_direct_gap_eV": 2.01, "magnetic_order": "none"}, "structure": {"cell": {"a": 6.914, "b": 7.64, "c": 8.833, "beta": 126.58}, "sites": [["Pb", "4e", 0.1892, 0.1303, 0.2839], ["Cr", "4e", 0.3163, 0.6656, 0.2015], ["O", "4e", 0.1478, 0.6545, 0.6248], ["O", "4e", 0.1828, 0.5174, 0.2467], ["O", "4e", 0.3486, 0.5943, 0.0383], ["O", "4e", 0.409, 0.209, 0.1123]], "relaxed_in": "PBE", "starting_structure": "a measured one from the Crystallography Open Database", "before_relaxation": {"space_group": "P2_1/c", "cell": {"a": 6.799, "b": 7.438, "c": 8.727, "beta": 127.11}, "sites": [["Pb", "4e", 0.1756, 0.1455, 0.2787], ["Cr", "4e", 0.3192, 0.6636, 0.2011], ["O", "4e", 0.1355, 0.6575, 0.6245], ["O", "4e", 0.1964, 0.5042, 0.2538], ["O", "4e", 0.3437, 0.5999, 0.0295], ["O", "4e", 0.396, 0.2141, 0.1141]]}}, "measured": ["Measured at an unlisted temperature: a = 6.799 Å, b = 7.438 Å, c = 8.727 Å and β = 127.11° (Effenberger and Pertlik, Zeitschrift für Kristallographie, 1986; COD 9015975). The relaxed volume is 6.5% larger. In the measured cell, the relaxed fractional coordinates put every atom within 0.14 Å of its measured place."], "notes_on_the_results": {"notes": ["Relaxed PbCrO₄: space group P2_1/c, 24 atoms in the primitive cell, 15.61 Å³ per atom, 5.73 g/cm³", "Neighbours: Pb has 8 O at 2.50 to 2.97 Å [1 more O at 3.32 Å]. Cr has 4 O at 1.64 to 1.68 Å [CrO₄ tetrahedron, angles 105 to 112°]. O1 has 1 Cr at 1.66 Å and 2 Pb at 2.51 and 2.91 Å. O2 has 1 Cr at 1.65 Å and 2 Pb at 2.57 and 2.97 Å. O3 has 1 Cr at 1.68 Å and 2 Pb at 2.50 and 2.60 Å. O4 has 1 Cr at 1.64 Å and 2 Pb at 2.64 and 2.78 Å. The shortest Pb–Cr distance is 3.35 Å.", "Formation energy: −1.691 eV per atom, from fcc Pb (space group Fm-3m), antiferromagnetic bcc Cr (space group Im-3m) and O₂ molecules.", "Magnetism: no moments survive from a start with parallel spins.", "Band gap (PBE): 1.93 eV, indirect, from a point near k = (0.44, 0, −0.33) to the zone-boundary point k = (0.5, 0, 0). The least direct gap is 2.01 eV, at a point near k = (0.49, 0.03, −0.18). Spin–orbit coupling, which is left out, may narrow this gap. In our tests on 186 insulators with lead, pooled over methods from PBE and r²SCAN to hybrids and G₀W₀, it took 0.3 eV off the gap in the median, and up to 1.4. Here k is in the reciprocal axes of the conventional cell."]}, "run_times": {"this_calculation": ["The learned potential PET-OMat, first guess at the structure, which DFT may not use (24 atoms): 9 s on 4 vCPUs (AMD EPYC).", "PBE single point (24 atoms, 36 k-points, spin-polarised): 79 s on 4 vCPUs (Intel Xeon).", "PBE relaxation, 2 runs (24 atoms): 34 s (120 k-points, 2 steps) and 73 s (36 k-points, 15 steps) on 16 vCPUs.", "PBE single point with band energies (24 atoms, 30 k-points, bands at 74 k-points): 8 s on 16 vCPUs (AMD EPYC).", "PBE single point with band energies, 2 runs (24 atoms, 30 k-points): 12 s (bands at 15 k-points) and 18 s (bands at 30 k-points) on 4 vCPUs (AMD EPYC).", "Together these used 39 vCPU-minutes."]}}